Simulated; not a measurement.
{"formula": "TiAu3Zn2", "space_group": "P4/mmm", "property": "magnetic ground state among collinear orders", "method": {"name": "r²SCAN", "program": "dft", "known_error": "On metals with no moment on V to Ni or in an f shell in our tests, it told rightly whether a magnet has a net moment or is an antiferromagnet in 4 of 7, gave moments to 7 of 18 that have no magnetic order, and made weak magnets' moments several times too large. Its competing phases and elements may have used any of our builds. Put on one zero, their energies agreed within 0.13 meV per atom in nine of ten, but about one magnetic run in fifty ended in another state."}, "notes": ["The moments are spins alone, and a site's is that within a sphere whose radius is about 0.4 of its atom's shortest bond.", "The values with spin–orbit coupling rest on a further run, with no atom moved and the spins started along c. All the others leave it out.", "r²SCAN can give a metal moments that are too large, or that the real one lacks, and can choose the wrong order."], "caution": "Some of these results are doubtful; see the notes after them.", "values": {"magnetic_order": "antiferromagnetic", "kind_of_order_is_decided_in_this_method": false, "net_moment_μB_per_formula_unit": 0.0, "site_moments_μB": {"Ti": [0.79, -0.79]}, "with_spin_orbit": {"sizes_of_spin_moments_μB": {"Ti": 0.78}}, "without_it_on_the_same_k_points": {"sizes_of_spin_moments_μB": {"Ti": 0.8}}, "list_of_orders": [{"order": "the ground state's order (spins opposed in none of the Ti–Ti pairs at 3.08 Å and all at 10.15 Å)", "energy_meV_per_magnetic_atom": -3.1}, {"order": "spins opposed in none of the Ti–Ti pairs at 3.08 Å and half at 10.15 Å", "energy_meV_per_magnetic_atom": -2.6}, {"order": "parallel spins", "energy_meV_per_magnetic_atom": 0}, {"order": "spins opposed in 1/4 of the Ti–Ti pairs at 3.08 Å and none at 10.15 Å", "energy_meV_per_magnetic_atom": 26}, {"order": "spins opposed in all of the Ti–Ti pairs at 3.08 Å and all at 10.15 Å (0.4 μB on Ti)", "energy_meV_per_magnetic_atom": 130}]}, "structure": {"cell": {"a": 3.068, "c": 10.262}, "sites": [["Ti", "1a", 0, 0, 0], ["Au", "1d", 0.5, 0.5, 0.5], ["Au", "2h", 0.5, 0.5, 0.1759], ["Zn", "2g", 0, 0, 0.3377]], "relaxed_in": "r²SCAN", "starting_structure": "a calculated one from the Alexandria database"}, "ground_state": {"method": "r²SCAN", "program": "dft", "energy_above_hull_meV_per_atom": 18}, "notes_on_the_results": {"notes": ["By their coarse meshes of k-points, the list's energies can be several meV off.", "The magnetic order is undecided, since the lowest states are too close to rank with confidence. One of them has a net moment of 1.1 μB per formula unit, and the values are for another. Spins are parallel out to 9.70 Å, and opposed in all of the Ti–Ti pairs at 10.26 Å and in all at 10.71 Å. The spins form alternating (001) layers, 10.3 Å apart.", "This is the lowest state found from ten collinear starts. The list's distances and energies, per Ti, are from rougher runs with fewer k-points, on the structure relaxed from parallel spins. With the two compared states relaxed and with the full k-points, this state lies 0.5 meV per Ti below parallel spins. The list leaves out further states, from +53 up."]}}